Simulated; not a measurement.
{"material": "amorphous Al₀.₅Zr₀.₅O₁.₂₇N₀.₃₂ on monolayer MoTe₂", "family": "amorphous insulators on monolayer channels", "design": {"channel": "MoTe2", "host": "Al", "guest": "Zr", "share": 0.5, "nitrogen": 0.2}, "what": "one cell of amorphous Al₀.₅Zr₀.₅O₁.₂₇N₀.₃₂", "formula": "Al22Zr22N14O56", "method": "Quenched from the melt with the learned potential PET-MAD, which also gave the vibrations, and relaxed with its cell in r²SCAN (our DFT code). The gap with vibrations is from one snapshot, so its difference from the gap at rest is noisy. A gap is at Γ. It passes over one filled level for every 20 anions, and up to as many empty ones that are spread over fewer than ten atoms. The optical permittivity is from r²SCAN in VASP.", "check_against_measurements": {"summary": "This method failed its check, against 20 barriers for holes by photoemission on MoS₂ and WS₂ of one or more layers. A change of insulator was 1.31 eV off (root mean square), where 0.5 was allowed and predicting no change gives 1.28. The values were 1.0 eV off, and the worst, one each of TiO₂ and ZnO, 2.5 eV. Three changes of channel on silica were 0.95 eV off, against 0.57. Six conduction edges by internal photoemission were from 0.4 eV too low to 1.4 eV too high. These figures are from before hydrogen was tethered to the anions in the melt. The channel's gap, which the barrier for electrons subtracts, is unchecked, as are the density, the permittivity and the bonds.", "properties": {}}, "caveats": ["By our own rule, a cell is partly crystallised if its cations' strongest Bragg peak is over half a perfect crystal's. Glassy ones have 0.15 to 0.4 of it, and some lie between.", "The hybrid's gaps of these glasses can miss those of real films by about 2 eV either way. Silica's is 9.9 eV against a measured 8.9 (Afanas'ev and Stesmans, 2000)."], "quench_ps": 13.8, "partly_crystallised": false, "density_g_cm3": 4.196, "optical_permittivity_zz": 4.156, "gap_ev": {"r2scan": 3.345, "hse06": 4.19, "dielectric_dependent_pbe0": 4.867, "dielectric_dependent_pbe0_with_vibrations": 4.794}, "cations": {"Al": {"anions_around": 4.273, "median_bond_angstrom": 1.819}, "Zr": {"anions_around": 6.0, "median_bond_angstrom": 2.127}}, "largest_force_left_ev_angstrom": 0.042, "structure_from_learned_potential": {"lattice_angstrom": [[11.364, 0.0, 0.0], [0.0, 11.364, 0.0], [0.0, 0.0, 11.364]], "sites_fractional": [["O", 0.5835, 0.7498, 0.1087], ["Al", 0.1759, 0.9266, 0.484], ["N", 0.3202, 0.205, 0.3991], ["O", 0.0884, 0.4505, 0.5677], ["Al", 0.0544, 0.4526, 0.728], ["O", 0.1282, 0.9395, 0.0362], ["Zr", 0.5976, 0.6416, 0.2765], ["Zr", 0.4242, 0.1225, 0.2732], ["Zr", 0.4565, 0.7381, 0.9717], ["O", 0.6205, 0.1069, 0.5607], ["O", 0.1891, 0.058, 0.828], ["Al", 0.5231, 0.8734, 0.437], ["O", 0.7778, 0.8568, 0.5776], ["Zr", 0.7617, 0.5069, 0.7748], ["O", 0.6705, 0.9095, 0.3827], ["Zr", 0.9526, 0.0766, 0.3423], ["Al", 0.3698, 0.7686, 0.5982], ["Zr", 0.7371, 0.8486, 0.1382], ["N", 0.2941, 0.0838, 0.1429], ["Zr", 0.2968, 0.7732, 0.2974], ["N", 0.2907, 0.6621, 0.9009], ["N", 0.1806, 0.643, 0.3458], ["O", 0.8218, 0.241, 0.0731], ["O", 0.0251, 0.2497, 0.4262], ["O", 0.821, 0.8734, 0.822], ["Zr", 0.0077, 0.7815, 0.2788], ["O", 0.6654, 0.4225, 0.8956], ["O", 0.1137, 0.82, 0.6002], ["Zr", 0.6676, 0.8223, 0.717], ["N", 0.4759, 0.0243, 0.4134], ["O", 0.328, 0.2728, 0.944], ["Zr", 0.423, 0.137, 0.5526], ["O", 0.6385, 0.4864, 0.6352], ["N", 0.0559, 0.6774, 0.1213], ["O", 0.8324, 0.2092, 0.6134], ["O", 0.8949, 0.434, 0.6928], ["O", 0.5224, 0.0134, 0.1492], ["Al", 0.2505, 0.5121, 0.2687], ["Zr", 0.516, 0.3189, 0.9044], ["O", 0.4056, 0.5415, 0.2306], ["O", 0.5759, 0.4871, 0.3775], ["Al", 0.3896, 0.9623, 0.0817], ["Zr", 0.1919, 0.2869, 0.4898], ["O", 0.4402, 0.9228, 0.9381], ["Al", 0.9272, 0.1647, 0.7319], ["Al", 0.6917, 0.1528, 0.69], ["Zr", 0.2355, 0.2675, 0.0989], ["N", 0.1513, 0.9011, 0.3004], ["O", 0.9033, 0.4621, 0.155], ["O", 0.7596, 0.7269, 0.2684], ["O", 0.4043, 0.3123, 0.1959], ["Al", 0.6496, 0.0735, 0.4083], ["O", 0.0363, 0.2757, 0.7383], ["O", 0.0332, 0.6032, 0.7702], ["Zr", 0.9102, 0.7174, 0.8806], ["Al", 0.2801, 0.994, 0.7187], ["O", 0.4304, 0.4773, 0.9894], ["O", 0.8054, 0.4409, 0.4498], ["N", 0.1702, 0.4275, 0.1579], ["Al", 0.4864, 0.4413, 0.1302], ["Al", 0.6791, 0.5175, 0.4879], ["O", 0.478, 0.7597, 0.3384], ["Al", 0.7708, 0.7883, 0.4278], ["Al", 0.804, 0.0117, 0.8935], ["N", 0.331, 0.8107, 0.1135], ["O", 0.3128, 0.8383, 0.4677], ["O", 0.9274, 0.7661, 0.4344], ["O", 0.7949, 0.1468, 0.8142], ["O", 0.9457, 0.0543, 0.9555], ["O", 0.8991, 0.9217, 0.2368], ["Zr", 0.1746, 0.7629, 0.0177], ["O", 0.5625, 0.7368, 0.8345], ["Zr", 0.9135, 0.3454, 0.5303], ["Al", 0.3253, 0.5043, 0.8668], ["N", 0.0221, 0.0011, 0.4831], ["O", 0.6388, 0.9959, 0.7756], ["O", 0.5918, 0.2637, 0.7439], ["O", 0.3134, 0.8453, 0.7239], ["O", 0.8335, 0.7689, 0.0308], ["Al", 0.5251, 0.3818, 0.661], ["O", 0.095, 0.2417, 0.9845], ["Al", 0.9669, 0.1751, 0.0513], ["Al", 0.0416, 0.5189, 0.1378], ["O", 0.2632, 0.2507, 0.6494], ["Al", 0.0652, 0.9752, 0.8878], ["N", 0.2684, 0.4368, 0.4154], ["Al", 0.1552, 0.0076, 0.1716], ["O", 0.6025, 0.178, 0.2795], ["O", 0.9848, 0.0218, 0.734], ["N", 0.2838, 0.6318, 0.6134], ["O", 0.7306, 0.0037, 0.0326], ["Zr", 0.2019, 0.2448, 0.8143], ["O", 0.2542, 0.0329, 0.5715], ["O", 0.4313, 0.4277, 0.7747], ["Zr", 0.6471, 0.1484, 0.1054], ["O", 0.6775, 0.6669, 0.4579], ["O", 0.784, 0.676, 0.7449], ["O", 0.1896, 0.4328, 0.8167], ["N", 0.0667, 0.8132, 0.8623], ["Zr", 0.7654, 0.4292, 0.0589], ["O", 0.8513, 0.539, 0.9316], ["N", 0.4797, 0.31, 0.5331], ["Al", 0.5078, 0.0309, 0.8494], ["O", 0.7963, 0.1185, 0.3783], ["O", 0.521, 0.8169, 0.5863], ["Al", 0.2011, 0.5611, 0.4965], ["O", 0.4122, 0.0756, 0.7375], ["O", 0.6309, 0.5168, 0.146], ["O", 0.5448, 0.1445, 0.9486], ["Zr", 0.9552, 0.8969, 0.603], ["O", 0.0466, 0.1277, 0.1829], ["Zr", 0.1782, 0.7097, 0.7414], ["Zr", 0.4314, 0.3743, 0.3801], ["O", 0.5936, 0.3199, 0.0748]]}, "structure_after_r2scan": {"lattice_angstrom": [[11.21, -0.031, -0.018], [-0.031, 11.45, 0.049], [-0.018, 0.049, 11.384]], "sites_fractional": [["O", 0.5771, 0.7484, 0.1064], ["Al", 0.1677, 0.9255, 0.4878], ["N", 0.3212, 0.2032, 0.4], ["O", 0.092, 0.4533, 0.5703], ["Al", 0.0557, 0.4533, 0.732], ["O", 0.1215, 0.9384, 0.039], ["Zr", 0.5936, 0.6409, 0.2735], ["Zr", 0.4235, 0.12, 0.275], ["Zr", 0.4551, 0.738, 0.968], ["O", 0.626, 0.1039, 0.5636], ["O", 0.1975, 0.0574, 0.8351], ["Al", 0.5246, 0.8717, 0.4359], ["O", 0.7801, 0.8483, 0.5748], ["Zr", 0.7622, 0.5079, 0.7772], ["O", 0.6727, 0.9106, 0.3824], ["Zr", 0.9554, 0.0786, 0.348], ["Al", 0.3691, 0.7697, 0.5992], ["Zr", 0.7254, 0.8568, 0.1371], ["N", 0.2955, 0.0808, 0.1442], ["Zr", 0.2908, 0.7778, 0.301], ["N", 0.2891, 0.6605, 0.9036], ["N", 0.1839, 0.6403, 0.3439], ["O", 0.8209, 0.2397, 0.0715], ["O", 0.0305, 0.2509, 0.4299], ["O", 0.8383, 0.8763, 0.8024], ["Zr", 0.9972, 0.7856, 0.2712], ["O", 0.669, 0.4185, 0.8966], ["O", 0.1071, 0.8172, 0.602], ["Zr", 0.6674, 0.8154, 0.7167], ["N", 0.4766, 0.0227, 0.4163], ["O", 0.328, 0.2707, 0.9483], ["Zr", 0.4255, 0.1331, 0.5555], ["O", 0.6384, 0.4907, 0.6339], ["N", 0.0475, 0.6784, 0.114], ["O", 0.8392, 0.2246, 0.6078], ["O", 0.8955, 0.4385, 0.692], ["O", 0.5274, 0.0062, 0.1516], ["Al", 0.2539, 0.5125, 0.2681], ["Zr", 0.5163, 0.3185, 0.9027], ["O", 0.4099, 0.5381, 0.228], ["O", 0.5776, 0.4866, 0.3785], ["Al", 0.3905, 0.9582, 0.086], ["Zr", 0.1985, 0.2862, 0.4945], ["O", 0.4352, 0.9208, 0.9413], ["Al", 0.93, 0.1676, 0.7275], ["Al", 0.6994, 0.1791, 0.6736], ["Zr", 0.232, 0.2671, 0.1029], ["N", 0.1443, 0.9047, 0.3033], ["O", 0.9033, 0.4601, 0.1598], ["O", 0.755, 0.731, 0.2619], ["O", 0.4028, 0.3109, 0.1976], ["Al", 0.651, 0.0715, 0.4081], ["O", 0.0364, 0.2804, 0.7425], ["O", 0.0343, 0.6019, 0.7757], ["Zr", 0.911, 0.7189, 0.8864], ["Al", 0.2815, 0.993, 0.7215], ["O", 0.4317, 0.4738, 0.9872], ["O", 0.8117, 0.4546, 0.4473], ["N", 0.1715, 0.4293, 0.157], ["Al", 0.4871, 0.4388, 0.1281], ["Al", 0.6807, 0.5228, 0.4875], ["O", 0.4758, 0.7614, 0.3368], ["Al", 0.772, 0.788, 0.4242], ["Al", 0.7939, 0.0054, 0.8834], ["N", 0.326, 0.8097, 0.1176], ["O", 0.3077, 0.839, 0.4708], ["O", 0.9265, 0.7526, 0.4223], ["O", 0.7903, 0.1377, 0.7966], ["O", 0.9409, 0.0559, 0.948], ["O", 0.8917, 0.9261, 0.2355], ["Zr", 0.1729, 0.7637, 0.0175], ["O", 0.558, 0.7258, 0.8303], ["Zr", 0.9227, 0.3604, 0.526], ["Al", 0.3258, 0.5047, 0.868], ["N", 0.0113, 0.9958, 0.4895], ["O", 0.6421, 0.9671, 0.8055], ["O", 0.5944, 0.2722, 0.7394], ["O", 0.3134, 0.8447, 0.7248], ["O", 0.8206, 0.7842, 0.0211], ["Al", 0.5214, 0.3871, 0.6575], ["O", 0.0932, 0.2409, 0.9853], ["Al", 0.964, 0.1703, 0.0489], ["Al", 0.041, 0.5203, 0.1371], ["O", 0.2677, 0.2449, 0.6548], ["Al", 0.0655, 0.9778, 0.8882], ["N", 0.2734, 0.437, 0.4163], ["Al", 0.1527, 0.0067, 0.172], ["O", 0.6022, 0.1756, 0.2786], ["O", 0.9983, 0.0315, 0.732], ["N", 0.2845, 0.6325, 0.6152], ["O", 0.7312, 0.0088, 0.0296], ["Zr", 0.2019, 0.2435, 0.8192], ["O", 0.2515, 0.0306, 0.5745], ["O", 0.4299, 0.4284, 0.774], ["Zr", 0.6489, 0.1491, 0.104], ["O", 0.6733, 0.6696, 0.4522], ["O", 0.7843, 0.6761, 0.7508], ["O", 0.1908, 0.4309, 0.8199], ["N", 0.0691, 0.8164, 0.8605], ["Zr", 0.7658, 0.4284, 0.0611], ["O", 0.8518, 0.5407, 0.9352], ["N", 0.4815, 0.3063, 0.5322], ["Al", 0.5099, 0.0259, 0.8549], ["O", 0.7971, 0.1216, 0.378], ["O", 0.5219, 0.8161, 0.5853], ["Al", 0.2048, 0.5614, 0.4959], ["O", 0.421, 0.0676, 0.7356], ["O", 0.632, 0.5155, 0.1455], ["O", 0.5463, 0.1445, 0.9459], ["Zr", 0.9511, 0.8969, 0.6226], ["O", 0.0463, 0.1277, 0.1819], ["Zr", 0.178, 0.7086, 0.7429], ["Zr", 0.4358, 0.372, 0.3777], ["O", 0.5917, 0.3186, 0.0746]]}, "run_times": ["r²SCAN and HSE06 on the channel in our DFT code, 2 runs (3 to 12 atoms): 17 to 235 s each on 16 vCPUs (AMD EPYC, Intel Xeon).", "melt, quench and vibrations of the glass with PET-MAD, 6 runs (114 atoms): 2,313 to 2,635 s each on 4 vCPUs (AMD EPYC).", "r²SCAN relaxation of the glass in our DFT code, 6 runs (114 atoms): 119 to 658 s each on 16 vCPUs (AMD EPYC).", "levels of the glass in our DFT code, once with HSE06 and twice with dielectric-dependent PBE0, 6 runs (114 atoms): 182 to 425 s each on 16 vCPUs (AMD EPYC, Intel Xeon).", "melt and quench of the film with PET-MAD, 16 runs (167 atoms): 1,622 to 3,018 s each on 4 vCPUs (AMD EPYC, Intel Xeon).", "relaxation of the sheet on the film with PET-MAD and D3, 16 runs (203 atoms): 505 to 821 s each on 4 vCPUs (AMD EPYC).", "r²SCAN+rVV10 relaxation of the stack in our DFT code, 16 runs (203 atoms): 122 to 221 s each on 16 vCPUs (AMD EPYC, Intel Xeon)."]}